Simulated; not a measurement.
{"formula": "Sr3Al3TaSi2O14", "space_group": "P321", "property": "surface energy and band edges", "of": {"face": "(1 0 -1 1)", "terminations": ["Sr, with O at 0.13 Å beneath it as cut", "O, with Al at 0.45 Å beneath it as cut"]}, "method": {"name": "r²SCAN on a slab", "program": "dft"}, "notes": ["The cut breaks 12.5 Sr–O (2.52 to 2.91 Å), 2.8 Al–O (1.76 Å), 1.4 Si–O (1.64 Å) and 1.4 Ta–O (1.98 Å) bonds per nm², for the two new faces together.", "The slab's two sides differ, so its energy and stress are their means, and any pair of numbers is in the order of the terminations.", "The slab is bare and stoichiometric. A learned potential (PET-OMat) chose its cut.", "The values leave out spin–orbit coupling.", "The remaining notes are on the crystal's structure and ground state.", "In a wide-gap oxide of Ti, V, Nb, Ta, Mo or W, the gap in r²SCAN is typically 0 to 15% below the measured edge of absorption, by our tests."], "caution": "Some of these results are doubtful; see the notes after them.", "values": {"mean_surface_energy_J_per_m2": null, "ionisation_energy_eV": null, "electron_affinity_eV": null}, "structure": {"cell": {"a": 8.234, "c": 5.006}, "sites": [["Sr", "3e", 0.4263, 0, 0], ["Al", "3f", 0.742, 0, 0.5], ["Ta", "1a", 0, 0, 0], ["Si", "2d", "1/3", "2/3", 0.4711], ["O", "2d", "1/3", "2/3", 0.79], ["O", "6g", 0.1032, 0.2231, 0.7638], ["O", "6g", 0.1651, 0.694, 0.3415]], "relaxed_in": "r²SCAN", "starting_structure": "a calculated one from the Materials Cloud three-dimensional crystals database, as copied in the data set Massive Atomic Diversity", "slab": {"atoms": 115, "thickness_A": 20.5, "surface_cell": {"a": 8.23, "b": 9.64, "gamma": 64.7}}}, "ground_state": {"method": "r²SCAN", "program": "dft", "energy_above_hull_meV_per_atom": 0, "magnetic_order": "none"}, "notes_on_the_results": {"notes": ["As cut, the slab has an electric field inside, from a polar cut or from charge that passes between its sides, and it wasn't relaxed. Another termination of this face needn't have one. Such a field tilts a slab's levels, and makes its energy depend on its thickness. So its figures are unreliable, and none is given as a value."], "on_the_method": {"known_error": "None applies, since it gives no value."}}, "run_times": {"this_property": ["The learned potential PET-OMat, first guess at the structure, which DFT may not use (23 atoms): 9 s on 4 vCPUs (AMD EPYC).", "The learned potential PET-OMat, screening and relaxations of candidate slabs, 4 runs (at most 128 atoms): from 86 s (1 face) to 8.6 min (13 faces) on 16 vCPUs, summing to 16 min.", "r²SCAN relaxation in a fixed cell, 4 runs (cell with vacuum): from 38 s (46 atoms, 8 k-points, 8 steps) to 6.3 min (115 atoms, 24 k-points, 8 steps) on 16 vCPUs (AMD EPYC), summing to 10 min.", "r²SCAN single point, 15 runs: from 29 s (46 atoms, 12 k-points, cell with vacuum) to 9.0 min (138 atoms, 36 k-points, cell with vacuum) on 16 vCPUs (AMD EPYC), summing to 47 min.", "r²SCAN single point, 4 runs (23 atoms): from 17 s to 37 s (both of those: 48 k-points) on 4 vCPUs, summing to 2.0 min.", "HSE06 single point with band energies (23 atoms, 36 k-points, bands at 5 k-points): 34 s on 16 vCPUs (AMD EPYC).", "r²SCAN single point with band energies (23 atoms, 36 k-points, bands at 1 k-point): 24 s on 4 vCPUs (Intel Xeon).", "HSE06 single point (69 atoms, 8 k-points, cell with vacuum): 60 min on 16 vCPUs (AMD EPYC).", "Together these used 36 vCPU-hours.", "These runs were for 5 cuts of its faces together."]}}